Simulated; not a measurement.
{"formula": "CeV3(BO3)4", "space_group": "R32", "property": "altermagnetism and spin splitting", "method": {"name": "r²SCAN+U (U = 1 eV on Ce and 1 eV on V)", "program": "dft", "known_error": "Its classing of a given order agreed with a second analysis for all 137 antiferromagnets in our tests, so it is as sure as the calculated order and structure."}, "notes": ["These values belong to the calculated collinear order, which may well not be the real one, and another order would have others.", "The remaining notes are on the crystal's structure and ground state.", "In our tests on oxides, the gap in r²SCAN with a U missed measured ones by 0.5 eV on average, and was about as often too wide as too narrow.", "r²SCAN+U can choose the wrong magnetic order, or give one to a crystal that really has none."], "values": {"is_altermagnet": false, "largest_spin_moment_within_a_sphere_μB": 1.55}, "structure": {"cell": {"a": 9.636, "c": 7.657}, "sites": [["Ce", "3a", 0, 0, 0], ["V", "9d", 0.5536, 0, 0], ["B", "3b", 0, 0, 0.5], ["B", "9e", 0.444, 0, 0.5], ["O", "9e", 0.5877, 0, 0.5], ["O", "9e", 0.8565, 0, 0.5], ["O", "18f", 0.0269, 0.2164, 0.1864]], "relaxed_in": "r²SCAN+U (U = 1 eV on Ce and 1 eV on V)", "starting_structure": "a calculated one from the Alexandria database"}, "ground_state": {"method": "r²SCAN+U", "program": "dft", "energy_above_hull_meV_per_atom": 19, "magnetic_order": "antiferromagnetic"}, "notes_on_the_results": {"notes": ["In the calculated order, V spins are opposed in all of the V–V pairs at 3.17 Å and in all at 4.47 Å. In the calculated order, Ce spins are opposed in all of the Ce–Ce pairs at 6.12 Å and in none at 7.55 Å. The real crystal's pattern can be another.", "It isn't an altermagnet, since a translation takes one spin's atoms to the other's, which makes the two spins' bands the same at every k-point. None of the orders that were searched is one."]}}